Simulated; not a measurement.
{"formula": "MnB4", "space_group": "Pnnm", "property": "core-level shift in X-ray photoemission", "of": {"line": "Mn 2p", "reference": "ferromagnetic MnP, in space group 62"}, "method": {"name": "r²SCAN without spin–orbit coupling, with a core electron lifted to the Fermi level on one atom in a supercell of 80 atoms, and the valence electrons relaxed (ΔSCF). Our own script subtracts the reference crystal's result", "program": "VASP 6.6.1", "known_error": "Our only tests on magnets were ten lines of Fe, Co, Ni, NiO, Co₃Sn₂S₂, CuBi₂O₄ and VN (to which r²SCAN gives moments), of which divalent Cu's lay 1.5 eV below the measured one, and the others from 0.7 below to 0.4 above, while in ionic oxides without moments most lines were about 1 eV too high."}, "notes": ["A positive shift is a higher binding energy than the reference's. The initial-state part is from the level's depth in the ground state, and the screening part is positive where the hole is screened less well than in the reference. Satellites, vibrations and surfaces are left out.", "The level's depth is from the crystal's own cell, and the screening part from two runs of the supercell with the same settings, with the hole and without. There the hole's atom is a species of its own, and the others may have softer PAW files.", "The reference was calculated at its measured structure.", "The remaining notes are on the crystal's structure and ground state.", "r²SCAN can give a metal moments that are too large, or that the real one lacks, and can choose the wrong order."], "caution": "Some of these results are doubtful; see the notes after them.", "values": {"binding_energy_from_the_fermi_level_eV": 639.23, "binding_energy_shift_eV": 0.53, "initial_state_part_eV": 0.26, "screening_part_eV": 0.27, "counted_from": "the Fermi level", "reference_counted_from": "the Fermi level"}, "structure": {"cell": {"a": 4.594, "b": 5.336, "c": 2.938}, "sites": [["Mn", "2a", 0, 0, 0], ["B", "4g", 0.1666, 0.3691, 0], ["B", "4g", 0.2345, 0.6835, 0]], "relaxed_in": "r²SCAN", "starting_structure": "a calculated one from the Materials Project"}, "ground_state": {"method": "r²SCAN", "program": "our DFT code", "energy_above_hull_meV_per_atom": 0, "magnetic_order": "antiferromagnetic"}, "notes_on_the_results": {"notes": ["The spins were started in the crystal's antiferromagnetic order. The calculated moment on Mn, if it is real, would split the line into a multiplet. That is left out, since the level is averaged over both spins, so a spectrum's tallest peak may lie elsewhere. The hole changes its atom's valence moment from 0.7 to 0.4 μB. A real line then has satellites, and this is the energy of its best screened part.", "In the reference, the hole changes its atom's moment from 1.9 to 0.3 μB, which is part of the screening there."]}, "run_times": {"this_property": ["VASP, r²SCAN ground state with its core levels, 2 runs (spin-polarised): 2.2 min (10 atoms, 1,232 k-points) and 4.5 min (8 atoms, 896 k-points) on 16 vCPUs.", "VASP, r²SCAN ΔSCF core-level binding energy from a ground state and a core-hole run, 2 runs (spin-polarised): 25 min (80 atoms, 45 k-points) and 39 min (32 atoms, 4×4×4 k-mesh) on 16 vCPUs (Intel Xeon).", "Together these used 19 vCPU-hours.", "Its runs, timed or not, include those on its reference."]}}